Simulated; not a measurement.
{"formula": "K3SmAs2S8", "space_group": "C2/c", "property": "an insulator's quasiparticle gap, as photoemission measures it", "method": {"name": "a repeat of G₀W₀, starting from the crystal as relaxed in r²SCAN+rVV10", "program": "Our DFT code for the ground state", "settings": {"start": "r²SCAN"}, "as_run": ["VASP couldn't repeat G₀W₀ from r²SCAN. VASP has no PAW file for GW of Sm."], "the_first_calculation_in_general": "One step of many-body perturbation theory corrects a starting functional's band edges for screened exchange and correlation. Excitons, phonons and spin–orbit coupling, which usually lower absorption edges, are left out. Started from r²SCAN it averaged 0.1 eV above 24 simple solids' measured gaps, and started from HSE06 0.3, scattering by 0.2. From r²SCAN, shallow filled d levels left gaps too narrow, by 1.4 eV in CuCl and 0.5 in ZnO, probably partly because our basis is incomplete. Our DFT code calculates the quasiparticle levels. Our own scripts extrapolate them in plane waves and k-points, interpolate the corrections onto the crystal's denser bands, and for heavy atoms may estimate spin–orbit coupling from its effect in r²SCAN.", "caveats": ["Our PAW files hold the 4f electrons of Sm in the core, as those of a trivalent ion, so its 4f moments and levels are left out unless a method treats that shell by name."]}, "values": {}, "structure": {"cell": {"a": 10.365, "b": 18.595, "c": 8.753, "beta": 116.46}, "sites": [["K", "4a", 0, 0, 0], ["K", "4e", 0, 0.2362, 0.25], ["K", "4e", 0, 0.4957, 0.25], ["Sm", "4e", 0, 0.7435, 0.25], ["As", "8f", 0.219, 0.3785, 0.1047], ["S", "8f", 0.0118, 0.3576, 0.5161], ["S", "8f", 0.1833, 0.1755, 0.6488], ["S", "8f", 0.2005, 0.1714, 0.0618], ["S", "8f", 0.2456, 0.0085, 0.872]], "relaxed_in": "r²SCAN+rVV10", "starting_structure": "a measured one from the Crystallography Open Database"}, "notes_on_the_results": {"notes": ["VASP couldn't repeat G₀W₀ from r²SCAN. VASP has no PAW file for GW of Sm."]}}